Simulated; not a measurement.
{"formula": "TiVGaN", "space_group": "P-3m1", "property": "orbital make-up of the electronic states", "method": {"name": "r²SCAN, with Löwdin's projections of the states", "program": "our DFT code", "known_error": "In our tests on 61 crystals, our DFT code and VASP agreed within 0.05 eV on a centre and 1 point on a share nine times in ten, but another choice of orbitals often changes a share by 10 to 60% of itself, and typically moves a centre by 0.1 eV, or by 0.3 for an early metal's d and 0.7 for a metal's p."}, "notes": ["Our DFT code projects the states on free atoms' orbitals, made orthogonal by Löwdin's method, and our own script averages over energy, so counts and shares are approximate.", "A shell's centre is the mean energy of the middle 80% of its filled states, over all its element's atoms, and its marks are the means around their 10% and 90% points. Its count includes its share of the bonds, so a formally empty shell has one too.", "What a shell has below the lowest energy that is counted, as in the 2s bands of N, O and F, is left out, so its count can be short.", "Energies are from the Fermi level, and states are counted down to −12 eV, or −17 for Ga 4s. A shell may have gaps between its marks, so its centre is a mean and needn't be a level. Weight in a distant band can pull a mark far out, and the centre too.", "Densities of states are of both spins, and are converged to about 5%, except beside narrow peaks and in dips. Those at the Fermi level are averaged over about 0.1 eV, so beside a steep edge they take in its tail.", "The rest of the states lies in shells that aren't named, such as most elements' outer s, or in no orbital, as between the atoms. Most metals' empty p shells aren't projected on, so their neighbours' counts and shares take in part of that weight."], "values": {"filled_shells": {"Ti 3d": {"electrons_per_atom": 2.7, "centre_eV": -2.71, "lower_mark_eV": -6.3, "upper_mark_eV": -0.4}, "V 3d": {"electrons_per_atom": 3.8, "centre_eV": -2.59, "lower_mark_eV": -6.7, "upper_mark_eV": -0.4}, "Ga 4s": {"electrons_per_atom": 1.2, "centre_eV": -6.63, "lower_mark_eV": -9.7, "upper_mark_eV": -3.2}, "Ga 4p": {"electrons_per_atom": 2.3, "centre_eV": -3.36, "lower_mark_eV": -7.9, "upper_mark_eV": -1.4}, "N 2p": {"electrons_per_atom": 4.1, "centre_eV": -6.15, "lower_mark_eV": -7.5, "upper_mark_eV": -4.8}}, "states_at_the_fermi_level_per_eV_per_atom": 0.45, "mean_states_per_eV_per_atom_in_ranges_from_the_fermi_level": {"−1.5 to 0 eV": 0.44, "−0.3 to 0 eV": 0.48, "0 to 0.3 eV": 0.64, "0 to 1.5 eV": 0.88}, "shares_at_the_fermi_level_percent": {"V 3d": 55, "Ti 3d": 33, "Ga 4p": 7, "N 2p": 3, "the rest": 2}, "states_at_the_fermi_level_per_eV_per_atom_of_its_element": {"Ti 3d": 0.59, "V 3d": 0.99, "Ga 4s": 0.009, "Ga 4p": 0.12, "N 2p": 0.053}}, "structure": {"cell": {"a": 2.95, "c": 12.946}, "sites": [["Ti", "2d", "1/3", "2/3", 0.0906], ["V", "2d", "1/3", "2/3", 0.4189], ["Ga", "2d", "1/3", "2/3", 0.7418], ["N", "1a", 0, 0, 0], ["N", "1b", 0, 0, 0.5]], "relaxed_in": "r²SCAN", "starting_structure": "a calculated one, made by putting other elements into a structure from the Materials Project or the Crystallography Open Database and relaxing it with the learned potential PET-OMat"}, "ground_state": {"method": "r²SCAN", "program": "our DFT code", "energy_above_hull_meV_per_atom": 37, "magnetic_order": "none"}, "notes_on_the_results": {"notes": ["Within 1.5 eV of the Fermi level the density of states, per eV and atom and averaged over about 0.1 eV, is highest (1.47) at +1.25 eV. It stays above half of that from +0.88 to +1.48 eV. Within 1.5 eV of the Fermi level it is lowest (0.36) at −1.05 eV."]}, "run_times": {"this_property": ["Our DFT code, r²SCAN single point with density of states (8 atoms, 588 k-points, 3,380-point k-mesh for the density of states): 12 s on 16 vCPUs (AMD EPYC)."]}}